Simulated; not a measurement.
{"formula": "TiNb2Se4S2", "space_group": "R3m", "property": "band gap", "method": {"name": "HSE06, without phonons or spin–orbit coupling", "program": "dft", "known_error": "In our tests HSE06 left no gap in two magnets that are measured to have one of about 1 eV or more."}, "notes": ["The calculation keeps the crystal's symmetry, so it could miss a gap that needs orbitals or charges to order, or atoms to pair.", "Spin–orbit coupling, which is left out, can open a gap in a partly filled 4d or 5d shell.", "An atomic sphere holds only a third to three quarters of a 4d or 5d ion's spin.", "The remaining notes are on the crystal's structure and ground state.", "r²SCAN+rVV10 can give a metal moments that are too large, or that the real one lacks, and can choose the wrong order."], "caution": "The crystal's structure or ground state is in some doubt; see the notes after the results.", "values": {"band_gap_eV": 0.0, "sizes_of_the_largest_moments_within_atomic_spheres_μB": {"Nb": 0.59}}, "structure": {"cell": {"a": 3.43, "c": 56.978}, "sites": [["Ti", "3a", 0, 0, 0], ["Nb", "3a", 0, 0, 0.224], ["Nb", "3a", 0, 0, 0.7757], ["Se", "3a", 0, 0, 0.0796], ["Se", "3a", 0, 0, 0.1386], ["Se", "3a", 0, 0, 0.8611], ["Se", "3a", 0, 0, 0.9201], ["S", "3a", 0, 0, 0.3076], ["S", "3a", 0, 0, 0.3593]], "relaxed_in": "r²SCAN+rVV10", "starting_structure": "a calculated one from the Alexandria database"}, "ground_state": {"method": "r²SCAN+rVV10", "program": "dft", "energy_above_hull_meV_per_atom": 83, "band_gap_eV": 0.0, "magnetic_order": "ferromagnetic", "kind_of_order_is_decided_in_this_method": false}, "notes_on_the_results": {"notes": ["It isn't counted as a half-metal in HSE06: the minority spin has a gap of 0.50 eV, but the Fermi level lies at or beyond its upper edge.", "The remaining notes are on the crystal's structure and ground state.", "The crystal's relaxation began in space group P3m1 with 9 atoms in the primitive cell, and didn't keep that symmetry.", "The magnetic order is undecided, since the lowest states are too close to rank with confidence."]}, "run_times": {"this_property": ["HSE06 single point with band energies, 2 runs (9 atoms, 100 k-points, bands at 9 k-points, spin-polarised): 1.7 to 2.4 min each on 16 vCPUs (AMD EPYC).", "PBEsol+U single point, 3 runs (9 atoms, 21 k-points, spin-polarised): 18 to 26 s each on 4 vCPUs (AMD EPYC), summing to 70 s.", "PBEsol+U search for the lowest filling of the orbitals (9 atoms, 21 k-points, spin-polarised, light settings): 65 s on 4 vCPUs (AMD EPYC).", "PBEsol+U single point (9 atoms, 21 k-points, spin-polarised): 13 s on 4 vCPUs (AMD EPYC).", "Together these used 75 vCPU-minutes."]}}